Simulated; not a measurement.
{"formula": "In6Ga2Bi", "space_group": "C2/m", "property": "electric field gradients and quadrupole couplings", "method": {"name": "r²SCAN", "program": "dft", "known_error": "In our tests on 74 crystals, 83 quadrupole couplings of various elements lay typically 10% from the measured ones, and within 25% four times in five, though small ones can be far off."}, "notes": ["The gradients are for atoms at rest. Vzz is the tensor's principal value of largest size. A coupling is the size of eQVzz/h, for the isotope's tabulated quadrupole moment Q (Stone, IAEA, INDC(NDS)-0833, 2021, and for Bi arXiv:2503.19488). A site's number counts its element's sites in the structure's order. The gradients are calculated with harder PAW data than usual, which can change the gradients at elements other than Bi by about a tenth.", "Spin–orbit coupling is left out, which can move the gradients at and beside In and Bi. In our tests it moved some heavy elements' by next to nothing, and Bi's in Bi₂Se₃ by over half."], "caution": "Some of these results are doubtful; see the notes after them.", "structure": {"cell": {"a": 11.251, "b": 4.35, "c": 10.164, "beta": 110.48}, "sites": [["In", "4i", 0.1384, 0, 0.5217], ["In", "4i", 0.2478, 0, 0.884], ["In", "4i", 0.5046, 0, 0.2674], ["Ga", "4i", 0.2338, 0, 0.2937], ["Bi", "2a", 0, 0, 0]], "relaxed_in": "r²SCAN", "starting_structure": "a calculated one from the Alexandria database"}, "values": {"sites": {"In1": {"Vzz_1e21_V_per_m2": 1.23, "asymmetry": 0.53, "isotope": "115In", "quadrupole_coupling_size_MHz": 23.0, "highest_NQR_line_MHz": 3.74}, "In2": {"Vzz_1e21_V_per_m2": 7.42, "asymmetry": 0.5, "isotope": "115In", "quadrupole_coupling_size_MHz": 138, "highest_NQR_line_MHz": 22.6}, "In3": {"Vzz_1e21_V_per_m2": 2.66, "asymmetry": 0.7, "isotope": "115In", "quadrupole_coupling_size_MHz": 49.7, "highest_NQR_line_MHz": 7.94}, "Ga": {"Vzz_1e21_V_per_m2": 3.37, "asymmetry": 0.02, "isotope": "69Ga", "quadrupole_coupling_size_MHz": 13.9, "highest_NQR_line_MHz": 6.96}, "Bi": {"Vzz_1e21_V_per_m2": 30.1, "asymmetry": 0.88, "Vzz_axis": "at 19° to its shortest bond (to Ga)", "isotope": "209Bi", "quadrupole_coupling_size_MHz": 307, "highest_NQR_line_MHz": 47.8}}}, "ground_state": {"method": "r²SCAN", "program": "dft", "energy_above_hull_meV_per_atom": 84, "magnetic_order": "none"}, "notes_on_the_results": {"notes": ["By Löwdin's projections, Bi's p orbital along the axis of Vzz holds 0.87 electrons, and the two across it 1.03 each on average. These counts move charge from anions to cations, so they compare only between sites with like neighbours, and to about 0.03 electron. In our tests an imbalance of under 0.2 electron followed the gradient poorly.", "At In1, In2, In3 and Ga, a coarser mesh of k-points may change the gradient by up to a quarter, or by 0.04 × 10²¹ V/m² where it is small.", "Where the asymmetry is near 1, Vzz's sign and axis say little."]}, "run_times": {"this_property": ["r²SCAN single point with electric field gradients, 2 runs (9 atoms, 800 eV cutoff): 63 s (864 k-points) and 2.0 min (1,680 k-points) on 16 vCPUs (AMD EPYC).", "r²SCAN single point (9 atoms, 400 k-points): 17 s on 16 vCPUs (AMD EPYC).", "Together these used 53 vCPU-minutes."]}}